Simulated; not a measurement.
{"formula": "KScIn2Br6", "space_group": "R-3", "property": "spin–orbit splittings at the band edges", "method": {"name": "r²SCAN with spin–orbit coupling", "program": "dft", "known_error": "In our tests on 11 semiconductors with no atom heavier than tellurium, r²SCAN's split-off energies were typically 5% under the measured ones (in Carrier and Wei, arXiv:cond-mat/0403409), while its gaps are usually too narrow, and its spin splittings have had only one test against measurement (Sakano et al., arXiv:1205.3005)."}, "notes": ["The bands, and so the gap, were made self-consistent with spin–orbit coupling, with no atom moved.", "The crystal has an inversion, which with time reversal keeps every level twofold, so no band's spins are split.", "Coordinates of k are in the reciprocal axes of the conventional cell.", "The remaining notes are on the crystal's structure and ground state.", "The gap of a halide in r²SCAN+rVV10 is typically 25 to 35% too narrow, by our tests."], "structure": {"cell": {"a": 8.308, "c": 17.105}, "sites": [["K", "3a", 0, 0, 0], ["Sc", "3b", 0, 0, 0.5], ["In", "6c", 0, 0, 0.2689], ["Br", "18f", 0.0406, 0.2756, 0.5904]], "relaxed_in": "r²SCAN+rVV10", "starting_structure": "a calculated one from the Alexandria database"}, "values": {"r²SCAN_gap_without_the_coupling_eV": 2.83, "r²SCAN_gap_with_the_coupling_eV": 2.82, "valence_top_at": "zone-boundary point k = (0, 0, 1.5)", "conduction_bottom_at": "Γ", "valence_spin_splitting_meV": 0, "valence_spin_splitting_coefficient_α_eV_Å": 0, "conduction_spin_splitting_meV": 0, "conduction_spin_splitting_coefficient_α_eV_Å": 0}, "ground_state": {"method": "r²SCAN+rVV10", "program": "dft", "energy_above_hull_meV_per_atom": 30, "magnetic_order": "none"}, "notes_on_the_results": {"notes": ["Without the coupling, the conduction edge at Γ has three levels within 96 meV. With it, the second pair of levels there lies 5.6 meV higher than the first, and the third 101 meV higher. The closest fit to one threefold level has a split-off energy of 9.1 meV. That doesn't count as a value, since unrelated levels can fit so small an energy by chance.", "Without the coupling, the valence edge isn't a threefold level that lies clear of the other bands, so it gets no split-off energy.", "The remaining notes are on the crystal's structure and ground state.", "The crystal's relaxation began in space group R3 with 10 atoms in the primitive cell, and ended within 0.03 Å of the higher symmetry of space group R-3."]}, "run_times": {"this_property": ["r²SCAN single point, 2 runs (10 atoms): 7 s (3×3×3 k-mesh) and 17 s (5×5×5 k-mesh) on 4 vCPUs (Intel Xeon).", "r²SCAN single point with band energies, 2 runs (10 atoms, 3×3×3 k-mesh): 13 s (bands at 15 k-points) and 22 s (bands at 47 k-points) on 4 vCPUs (Intel Xeon).", "r²SCAN+SOC single point with band energies (10 atoms, 3×3×3 k-mesh, with a search for the band edges over many further k-points): 7 s on 16 vCPUs (Intel Xeon).", "Together these used 5.8 vCPU-minutes."]}}